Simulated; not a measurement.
{"step": "CH3C* → CH2C* + H*", "face": "ScSi(010)", "about": "Part of a network of reactions for the thermal atomic layer deposition of ScSi on itself. The slab was cut from the crystal at rev-vdW-DF2's lattice (a = 3.975, b = 9.870, c = 3.658 Å), and is 7.6 Å thick, with its lowest 50% of atoms held and Sc and Si outermost. In rev-vdW-DF2 it had the lowest surface energy of 26 endings of 9 low-index faces that aren't polar, each in its smallest cell, at chemical potentials midway between those of the film's equilibria with its two neighbouring solids. In rev-vdW-DF2's tests of this slab with Cl, CO and an adatom, a finer k-mesh than the energies' moved an energy of adsorption by up to 0.01 eV (0.6%), a wider cell (where the site was the same) by 0.007 eV (0.3%), and more held layers by 0.02 eV (1.1%), where the percentages are of those energies' mean size. Its low work function can bring the program's warning of density in the vacuum, but 7.5 Å more vacuum moved the energies of HN(CH₃)₂, CH₃ and Br by at most 0.001 eV (0.1% of their binding).", "method": "Plane-wave PAW DFT in our DFT code. rev-vdW-DF2 made the structures and vibrations, from starts that learned potentials proposed, and r²SCAN+rVV10, optB88-vdW and RPBE are single points on those structures. optB88-vdW is close kin to rev-vdW-DF2, so their agreement shows little, and RPBE has no dispersion, so it binds large fragments too weakly. A star marks what is adsorbed. Each fragment is alone in its cell on a clean face, where a film that grows is crowded and rough. Energies are electronic, with no zero-point energy unless they say so. The slab is Sc32Si32, with its lowest 32 atoms held, in a cell of 1.16 nm² by 25 Å, with a dipole correction. Its k-mesh is 2×2 shifted for structures and 3×3 for energies, which are extrapolated from a Gaussian smearing of 0.2 eV. Each energy had a search for lower electronic states. rev-vdW-DF2's also tested for a magnet, and the other methods have spin only where it found one. Wavenumbers are with the slab held still, so by the reduced mass the stretch of a bond to one of its atoms is too low, by up to about half where that atom is much the lighter. Reactants and products are each at their lowest found, and apart, from runs that aren't among those timed here. Atoms count as bonded within 1.22 times the sum of their covalent radii plus 0.1 Å, and hollows of different stacking aren't told apart.", "search": "The learned potential PET-MAD began 18 scans and 40 guesses with the bonds half made, and refined the lowest, which it also tried at 24 other places. Another learned potential climbed from 32 copies of the lowest tops. DFT tried 4 of the lowest paths, and a lower one may exist. Moves between sites and conformers are taken to be faster than the step. One calculator jumped between all these structures, which is the likely cause of any warning on its trajectory's energy.", "known_errors": ["Against 15 barriers of small molecules on Ru, Rh, Ir and NiAl, derived from measurements (three are those of functionals that match molecular beams, one of them RPBE), the mean absolute error was 0.41 eV (46% of the mean size) in rev-vdW-DF2, 0.50 (55%) in r²SCAN+rVV10, 0.35 (39%) in optB88-vdW and 0.16 (18%) in RPBE. On average rev-vdW-DF2 put the 7 from the gas 0.56 eV (77%) too low, the 5 splittings on the surface 0.29 eV (31%) too low and the 3 recombinations 0.28 eV (22%) too high. In rev-vdW-DF2, 29 differences between them of over 0.2 eV (0.87 on average) were 58% off, and 86% had the right sign. So rev-vdW-DF2 missed our pass mark (0.2 eV and 25%, with differences under 50% off and 85% right in sign). RPBE met it. Trends between faces are barely tested. No measured case had a halogen, a precursor or a large ligand, or was on Mo or a silicide.", "A random 162 steps were searched again on PET-MAD alone, about three times as hard and from another seed. In rev-vdW-DF2 its top was over 0.1 eV lower (about 14% of a typical barrier) in 24, and that much higher in 11. Only 10 of the lower ones were converged saddles that lead to the products, and those were at most 0.5 eV lower.", "As a test of the program alone, VASP made r²SCAN+rVV10 single points on the same structures for 1099 steps of smaller fragments without spin. Its barriers differed from our DFT code's by a mean 0.004 eV (0.6% of their mean size), and by at most 0.03."], "outcome": "The top is a saddle that was converged on DFT's forces, with a negative curvature along its mode. DFT relaxations from its two sides gave the structures before and after it. Those could stop at 0.05 eV/Å, so either may be a shelf and no true minimum.", "top_above_the_reactants_eV": {"rev-vdW-DF2": 0.89, "r²SCAN+rVV10": 0.92, "optB88-vdW": 0.85, "RPBE": 0.87, "range": "0.07 eV, 8% of their mean size (0.07 eV without RPBE)"}, "reaction_energy_eV": {"rev-vdW-DF2": 0.1, "r²SCAN+rVV10": 0.05, "optB88-vdW": 0.03, "RPBE": 0.09, "range": "0.07 eV, of values near zero (0.07 eV without RPBE)", "signs": "too near zero to tell"}, "rates": {"about": "By transition-state theory, at kT/h over the highest in free energy of the top and the two sides, with no tunnelling, diffusion or count of equivalent paths. Where two fragments meet, a constant is per site, and is to be multiplied by both coverages. The adsorbate's atoms vibrate harmonically on a rigid slab, with imaginary modes and those under 50 cm⁻¹ raised to that, which understates the entropy of what is loosely bound.", "°C": [200, 300, 400], "forward": {"rev-vdW-DF2_zero_point_change_to_the_top_eV": -0.18, "rev-vdW-DF2_prefactor_over_the_top_at_300_°C_per_s": "1.4e+13", "log10_rate_constant_per_s": {"rev-vdW-DF2": [5.5, 6.9, 7.9], "r²SCAN+rVV10": [5.2, 6.6, 7.7], "optB88-vdW": [6.0, 7.3, 8.2], "RPBE": [5.7, 7.0, 8.0], "range": [0.8, 0.7, 0.5], "range_without_RPBE": [0.8, 0.7, 0.5]}}, "backward": {"rev-vdW-DF2_zero_point_change_to_the_top_eV": 0.02, "rev-vdW-DF2_prefactor_over_the_top_at_300_°C_per_s": "9.7e+12", "log10_rate_constant_per_s": {"rev-vdW-DF2": [4.3, 5.8, 6.9], "r²SCAN+rVV10": [3.4, 5.1, 6.3], "optB88-vdW": [4.0, 5.6, 6.7], "RPBE": [4.4, 5.9, 7.0], "range": [1.0, 0.8, 0.7], "range_without_RPBE": [0.9, 0.7, 0.6]}}}, "in_rev-vdW-DF2": {"apart": {"CH3C*": "C to 2 Sc and 2 Si; C to 1 Sc; H to 1 Sc", "CH2C*": "C to 3 Sc and 1 Si; C to 2 Sc; H to 1 Sc", "H*": "H to 2 Sc"}, "along_the_path": {"before": {"eV_against_the_top_on_the_structures_mesh": -0.67, "parting_C2–H5_Å": 1.15, "bonded": "C to 2 Sc and 1 Si; C to 1 Sc; H to 1 Sc"}, "top": {"eV_against_the_top_on_the_structures_mesh": 0.0, "parting_C2–H5_Å": 1.95, "bonded": "C to 2 Sc and 1 Si; C to 1 Sc; H to 1 Sc"}, "after": {"eV_against_the_top_on_the_structures_mesh": -0.51, "parting_C2–H5_Å": 3.2, "bonded": "C to 2 Sc and 1 Si; C to 1 Sc; H to 2 Sc"}}, "at_the_top": {"bonds_to_the_slab_Å": {"C1–Si(s)": [1.89], "C1–Sc(s)": [2.25, 2.41], "C2–Sc(s)": [2.58], "H5–Sc(s)": [1.9]}, "own_bonds_Å": {"C1–C2": 1.4, "C2–H3": 1.09, "C2–H4": 1.11}, "bader_charge_e": -1.89, "bader_charges_e": {"C1": -1.33, "C2": -0.11, "H3": 0.03, "H4": -0.05, "H5": -0.43}, "work_function_eV": {"clean": 2.93, "with_it": 3.25}, "d_band_centre_of_the_bonded_atoms_when_clean_eV": 1.38, "largest_move_of_a_slab_atom_Å": 0.25, "wavenumbers_cm-1": "543i 141 210 303 358 421 448 749 928 1009 1264 1325 1449 2855 3022", "structure_Å": "C1 0.00 0.00 1.08; C2 -0.51 -0.78 2.12; H3 -0.76 -0.31 3.08; H4 -0.36 -1.87 2.23; H5 -2.40 -1.20 1.92; Si(s) 0.44 -0.61 -0.66; Sc(s) -2.16 -0.53 0.16; Sc(s) 0.17 2.01 0.08"}}, "run_times": ["a search for a fragment's poses with the learned potential PET-MAD (69 atoms): 165 s on 16 vCPUs (AMD EPYC).", "a search for a step's saddles with the learned potential PET-MAD (69 atoms): 528 s on 16 vCPUs (Intel Xeon).", "rev-vdW-DF2 search for a saddle and its ends in our DFT code, with the learned potential PET-MAD choosing the steps, 2 runs (69 atoms): 262 to 532 s each on 16 vCPUs (AMD EPYC, Intel Xeon).", "rev-vdW-DF2 relaxation of a slab in our DFT code (64 atoms): 66 s on 16 vCPUs (Intel Xeon).", "rev-vdW-DF2 single point on a slab in our DFT code, with a search for lower electronic states, 3 runs (64 to 69 atoms): 26 to 302 s each on 16 vCPUs (AMD EPYC, Intel Xeon).", "r²SCAN+rVV10 single point on a slab in our DFT code, with a search for lower electronic states, 2 runs (64 to 69 atoms): 99 to 133 s each on 16 vCPUs (AMD EPYC).", "optB88-vdW single point on a slab in our DFT code, with a search for lower electronic states, 2 runs (64 to 69 atoms): 34 to 54 s each on 16 vCPUs (AMD EPYC).", "RPBE single point on a slab in our DFT code, with a search for lower electronic states, 2 runs (64 to 69 atoms): 38 to 48 s each on 16 vCPUs (AMD EPYC, Intel Xeon).", "searches for saddles and their ends with a learned potential, and not DFT (69 atoms): 15 s on one shared H100.", "rev-vdW-DF2 force constants of an adsorbate by finite differences in our DFT code (69 atoms): 454 s on 16 vCPUs (Intel Xeon)."]}